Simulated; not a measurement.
{"formula": "HgAl2S4", "space_group": "I-4", "property": "spin–orbit splittings at the band edges", "method": {"name": "r²SCAN with spin–orbit coupling", "program": "dft", "known_error": "In our tests on 11 semiconductors with no atom heavier than tellurium, r²SCAN's split-off energies were typically 5% under the measured ones (in Carrier and Wei, arXiv:cond-mat/0403409), while its gaps are usually too narrow, and its spin splittings have had only one test against measurement (Sakano et al., arXiv:1205.3005)."}, "notes": ["The bands, and so the gap, were made self-consistent with spin–orbit coupling, with no atom moved.", "Coordinates of k are in the reciprocal axes of the conventional cell.", "The remaining notes are on the crystal's structure and ground state.", "The gap in r²SCAN is typically 20 to 30% too narrow, by our tests."], "structure": {"cell": {"a": 5.581, "c": 10.233}, "sites": [["Hg", "2a", 0, 0, 0], ["Al", "2b", 0, 0, 0.5], ["Al", "2c", 0, 0.5, 0.25], ["S", "8g", 0.2331, 0.2199, 0.6352]], "relaxed_in": "r²SCAN", "starting_structure": "a measured one from the Crystallography Open Database"}, "values": {"r²SCAN_gap_without_the_coupling_eV": 2.49, "r²SCAN_gap_with_the_coupling_eV": 2.48, "valence_top_at": "near k = (0.13, 0.58, 0)", "conduction_bottom_at": "Γ", "valence_spin_splitting_meV": 16, "conduction_spin_splitting_meV": 0, "conduction_spin_splitting_coefficient_α_eV_Å": "under 0.05"}, "ground_state": {"method": "r²SCAN", "program": "dft", "energy_above_hull_meV_per_atom": 0, "magnetic_order": "none"}, "notes_on_the_results": {"notes": ["Without the coupling, neither edge is a threefold level that lies clear of the other bands, so no split-off energy is given.", "Spins at the valence edge: the band's two branches lie 16 meV apart. The edge is a valley away from the k-points at which time reversal makes them meet, so it has no linear coefficient. Of such points the band comes nearest to the edge at the zone-boundary point k = (0.5, 0.5, 0), 52 meV lower, near which its branches part by 2αk, with α of 0.10 eV Å roughly along [1 −1 0] and next to nothing across it.", "Spins at the conduction edge: the band's two branches lie within 1 meV of each other. Near Γ they have no splitting that is linear in k, or one with a coefficient under 0.05 eV Å.", "The remaining notes are on the crystal's structure and ground state.", "An estimate puts this formula's other structure higher. It rests on a stored DFT result in the DFT code's r²SCAN+rVV10, shifted by a fit to the scale of the DFT code's r²SCAN. Only the shift depends on a structure that a learned potential relaxed."]}, "run_times": {"this_property": ["r²SCAN+SOC single point with band energies (7 atoms, 4×4×4 k-mesh, with a search for the band edges over many further k-points): 10 s on 16 vCPUs (AMD EPYC)."]}}